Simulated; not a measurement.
{"formula": "Gd10C4Cl17", "space_group": "P-1", "property": "electric field gradients and quadrupole couplings", "method": {"name": "r²SCAN+rVV10", "program": "dft", "known_error": "In our tests on 74 crystals, none a known magnet or with a U, 83 quadrupole couplings lay typically 10% from the measured ones, but small ones can be far off, and in four salts with nearly degenerate d orbitals Fe's Mössbauer splittings were mostly 1.6 to 3 times too large."}, "notes": ["The gradients are for atoms at rest. Vzz is the tensor's principal value of largest size. A coupling is the size of eQVzz/h, for the isotope's tabulated quadrupole moment Q (Stone, IAEA, INDC(NDS)-0833, 2021). A site's number counts its element's sites in the structure's order.", "Spin–orbit coupling is left out, which can move the gradients at and beside Gd. In our tests it moved some heavy elements' by next to nothing, and Bi's in Bi₂Se₃ by over half.", "The gradients are those of the magnetic state, whose order, uneven filling of the orbitals or slight distortion can give a site a gradient or an asymmetry that the structure's symmetry forbids. Where it makes a site's atoms differ, the largest is given. An NQR line leaves out the hyperfine field of that order, which would split it.", "The remaining notes are on the crystal's structure and ground state.", "r²SCAN+rVV10 can choose the wrong magnetic order, or give one to a crystal that really has none."], "caution": "Some of these results are doubtful; see the notes after them.", "values": {"sites": {"Gd1": {"Vzz_1e21_V_per_m2": -11.4, "asymmetry": 0.72, "isotope": "155Gd", "quadrupole_coupling_size_MHz": 352, "highest_NQR_line_MHz": 190}, "Gd2": {"Vzz_1e21_V_per_m2": -14.8, "asymmetry": 0.71, "isotope": "155Gd", "quadrupole_coupling_size_MHz": 455, "highest_NQR_line_MHz": 246}, "Gd3": {"Vzz_1e21_V_per_m2": -11.4, "asymmetry": 0.6, "isotope": "155Gd", "quadrupole_coupling_size_MHz": 352, "highest_NQR_line_MHz": 186}, "Gd4": {"Vzz_1e21_V_per_m2": -7.9, "asymmetry": 0.74, "isotope": "155Gd", "quadrupole_coupling_size_MHz": 243, "highest_NQR_line_MHz": 132}, "Gd5": {"Vzz_1e21_V_per_m2": -15.8, "asymmetry": 0.42, "isotope": "155Gd", "quadrupole_coupling_size_MHz": 485, "highest_NQR_line_MHz": 250}, "C1": {"Vzz_1e21_V_per_m2": -1.49, "asymmetry": 0.2}, "C2": {"Vzz_1e21_V_per_m2": -1.65, "asymmetry": 0.16}, "Cl1": {"Vzz_1e21_V_per_m2": -6.52, "asymmetry": 0.69, "Vzz_axis": "at 89° to its shortest bond (to Gd)", "isotope": "35Cl", "quadrupole_coupling_size_MHz": 12.9, "highest_NQR_line_MHz": 6.94}, "Cl2": {"Vzz_1e21_V_per_m2": -3.45, "asymmetry": 0.49, "Vzz_axis": "at 78° to its shortest bond (to Gd)", "isotope": "35Cl", "quadrupole_coupling_size_MHz": 6.81, "highest_NQR_line_MHz": 3.54}, "Cl3": {"Vzz_1e21_V_per_m2": -3.83, "asymmetry": 0.46, "Vzz_axis": "at 87° to its shortest bond (to Gd)", "isotope": "35Cl", "quadrupole_coupling_size_MHz": 7.57, "highest_NQR_line_MHz": 3.91}, "Cl4": {"Vzz_1e21_V_per_m2": 4.49, "asymmetry": 1.0, "isotope": "35Cl", "quadrupole_coupling_size_MHz": 8.87, "highest_NQR_line_MHz": 5.12}, "Cl5": {"Vzz_1e21_V_per_m2": 1.3, "asymmetry": 0.77, "Vzz_axis": "at 57° to its shortest bond (to Gd)", "isotope": "35Cl", "quadrupole_coupling_size_MHz": 2.57, "highest_NQR_line_MHz": 1.41}, "Cl6": {"Vzz_1e21_V_per_m2": -5.51, "asymmetry": 0.76, "Vzz_axis": "at 86° to its shortest bond (to Gd)", "isotope": "35Cl", "quadrupole_coupling_size_MHz": 10.9, "highest_NQR_line_MHz": 5.95}, "Cl7": {"Vzz_1e21_V_per_m2": -2.74, "asymmetry": 0.48, "Vzz_axis": "at 84° to its shortest bond (to Gd)", "isotope": "35Cl", "quadrupole_coupling_size_MHz": 5.41, "highest_NQR_line_MHz": 2.8}, "Cl8": {"Vzz_1e21_V_per_m2": 1.85, "asymmetry": 0.33, "Vzz_axis": "towards a neighbouring Gd", "isotope": "35Cl", "quadrupole_coupling_size_MHz": 3.66, "highest_NQR_line_MHz": 1.87}, "Cl9": {"Vzz_1e21_V_per_m2": -4.6, "asymmetry": 0.89, "Vzz_axis": "at 89° to its shortest bond (to Gd)", "isotope": "35Cl", "quadrupole_coupling_size_MHz": 9.1, "highest_NQR_line_MHz": 5.11}}}, "structure": {"cell": {"a": 8.486, "b": 9.148, "c": 11.427, "alpha": 104.58, "beta": 96.06, "gamma": 111.36}, "sites": [["Gd", "2i", 0.0758, 0.9195, 0.7667], ["Gd", "2i", 0.2008, 0.5895, 0.8062], ["Gd", "2i", 0.3485, 0.0144, 0.0616], ["Gd", "2i", 0.4063, 0.8667, 0.6343], ["Gd", "2i", 0.4938, 0.2866, 0.8419], ["C", "2i", 0.3237, 0.859, 0.8357], ["C", "2i", 0.3946, 0.029, 0.842], ["Cl", "1a", 0, 0, 0], ["Cl", "2i", 0.1079, 0.4048, 0.2535], ["Cl", "2i", 0.0971, 0.8458, 0.5318], ["Cl", "2i", 0.159, 0.2542, 0.7859], ["Cl", "2i", 0.1821, 0.677, 0.0573], ["Cl", "2i", 0.261, 0.0873, 0.2922], ["Cl", "2i", 0.2975, 0.5366, 0.5905], ["Cl", "2i", 0.4524, 0.367, 0.0904], ["Cl", "2i", 0.4658, 0.8117, 0.3907]], "relaxed_in": "r²SCAN+rVV10", "starting_structure": "a calculated one from the Open Quantum Materials Database"}, "ground_state": {"method": "r²SCAN+rVV10", "program": "dft", "energy_above_hull_meV_per_atom": 0, "magnetic_order": "antiferromagnetic"}, "notes_on_the_results": {"notes": ["By Löwdin's projections, Cl1's p orbital along the axis of Vzz holds 1.89 electrons, and the two across it 1.77 each on average; Cl6's p orbital along the axis of Vzz holds 1.88 electrons, and the two across it 1.77 each on average; Cl9's p orbital along the axis of Vzz holds 1.87 electrons, and the two across it 1.78 each on average. These counts move charge from anions to cations, so they compare only between sites with like neighbours, and to about 0.03 electron. In our tests an imbalance of under 0.2 electron followed the gradient poorly.", "The gradient at Gd1, Gd2, Gd3, Gd4 and Gd5 is less sure than the known error says: in our tests on three metals, Gd's was 0.4 to 1.6 times the measured one.", "Where the asymmetry is near 1, Vzz's sign and axis say little.", "The remaining notes are on the crystal's structure and ground state.", "In rougher runs, whose k-points may differ, another magnetic order lies only 2.4 meV per Gd above the one that is given, and has a gap in r²SCAN+rVV10 that is about 0.3 eV narrower.", "At its size, the gap in r²SCAN+rVV10 is typically 20 to 40% too narrow, by our tests, and can be under half the real one."]}, "run_times": {"this_property": ["r²SCAN+rVV10 single point with electric field gradients (62 atoms, 32 k-points, spin-polarised): 17 min on 16 vCPUs (AMD EPYC).", "r²SCAN+rVV10 single point (62 atoms, 32 k-points, spin-polarised): 22 min on 16 vCPUs (AMD EPYC).", "Together these used 10 vCPU-hours."]}}